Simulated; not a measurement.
{"formula": "Cr2FeC2", "space_group": "Cmcm", "property": "electric field gradients and quadrupole couplings", "method": {"name": "r²SCAN", "program": "dft", "known_error": "In our tests on 74 crystals, none a known magnet or with a U, 83 quadrupole couplings lay typically 10% from the measured ones, but small ones can be far off, and in four salts with nearly degenerate d orbitals Fe's Mössbauer splittings were mostly 1.6 to 3 times too large."}, "notes": ["The gradients are for atoms at rest. Vzz is the tensor's principal value of largest size. A coupling is the size of eQVzz/h, for the isotope's tabulated quadrupole moment Q (Stone, IAEA, INDC(NDS)-0833, 2021). A site's number counts its element's sites in the structure's order.", "The gradients are those of the magnetic state, whose order, uneven filling of the orbitals or slight distortion can give a site a gradient or an asymmetry that the structure's symmetry forbids. Where it makes a site's atoms differ, the largest is given. An NQR line leaves out the hyperfine field of that order, which would split it.", "The remaining notes are on the crystal's structure and ground state.", "r²SCAN puts the magnetic metals Cr, Fe and Co too low in energy beside many of their compounds, so one that has been made can seem unstable, most of all where that element is among its competing phases.", "r²SCAN can give a metal moments that are too large, or that the real one lacks, and can choose the wrong order."], "caution": "Some of these results are doubtful; see the notes after them.", "values": {"sites": {"Cr": {"Vzz_1e21_V_per_m2": 2.82, "asymmetry": 0.24, "Vzz_axis": "at 72° to its shortest bond (to C)", "isotope": "53Cr", "quadrupole_coupling_size_MHz": 10.2, "highest_NQR_line_MHz": 5.17}, "Fe": {"Vzz_1e21_V_per_m2": -2.01, "asymmetry": 0.01}, "C1": {"Vzz_1e21_V_per_m2": 1.29, "asymmetry": 0.04}, "C2": {"Vzz_1e21_V_per_m2": -0.67, "asymmetry": 0.88}}}, "structure": {"cell": {"a": 2.778, "b": 9.083, "c": 7.133}, "sites": [["Cr", "8f", 0, 0.3582, 0.0725], ["Fe", "4c", 0, 0.0969, 0.25], ["C", "4a", 0, 0, 0], ["C", "4c", 0, 0.7483, 0.25]], "relaxed_in": "r²SCAN", "starting_structure": "a calculated one from the Alexandria database"}, "ground_state": {"method": "r²SCAN", "program": "dft", "energy_above_hull_meV_per_atom": 149, "magnetic_order": "antiferromagnetic"}, "notes_on_the_results": {"notes": ["By Löwdin's projections, Cr's d orbitals hold 5.10 electrons, and dxy + dx²−y² − (dxz + dyz)/2 − dz² is −0.18, with z along the axis of Vzz. These counts move charge from anions to cations, so they compare only between sites with like neighbours, and to about 0.03 electron. A positive imbalance makes Vzz more positive, but uneven p orbitals, which aren't counted, often outweigh it.", "At Fe, C1 and C2, a coarser mesh of k-points may change the gradient by up to a quarter, or by 0.04 × 10²¹ V/m² where it is small.", "Where the asymmetry is near 1, Vzz's sign and axis say little."]}, "run_times": {"this_property": ["r²SCAN single point with electric field gradients, 2 runs (20 atoms, spin-polarised): 50 s (480 k-points) and 69 s (1,020 k-points) on 16 vCPUs (AMD EPYC).", "r²SCAN single point (20 atoms, 480 k-points, spin-polarised): 57 s on 16 vCPUs (AMD EPYC).", "Together these used 47 vCPU-minutes."]}}